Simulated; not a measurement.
{"material": "amorphous SiO₂/largely crystalline HfO₂ with an oxide layer of 75% Al and 25% Y", "family": "dipole layers between amorphous silica and largely crystalline hafnia", "design": {"dopant": "Al", "codopant": "Y", "share": 25}, "added_cations_1e14_per_cm2": {"Al": 5.44, "Y": 1.81}, "method": "Learned potentials made this structure. NEP89 quenched the two films, and PET-MAD relaxed them, and then, with every mass set to 25 u, melted the middle of the stack at 5000 K, held it at 3200 K for 4.5 ps, cooled it to 1400 K in 9 ps and then to 100 K, and relaxed it. r²SCAN at 500 eV (PAW, Γ point, dipole correction) then relaxed it for up to 12 steps, towards 0.12 eV/Å. Atoms tagged 0 stayed where the potentials put them, and those tagged 2 moved as one body. The undoped stacks' and crystalline oxides' values were calculated beforehand in the DFT code, with the same PAW files. A threshold shift is the vacuum step of a blank, which is the same stack with a layer of HfO₂, less this stack's.", "check_against_measurements": "This method missed its check: for six elements, differences between mean shifts were 0.32 V off, where 0.25 was allowed and predicting no change gives 0.44. That supports a large change's direction, and not its size. The other quantities are unchecked. Measured with Al alone, in other stacks: +40 mV for each 10¹⁴/cm² (Suarez-Segovia et al., IEEE Electron Device Letters), and +0.12 V for 0.56 nm of its oxide (Zheng et al., IEEE Transactions on Electron Devices, 2022). Measured with Y alone, in other stacks: −0.14 V for 0.1 nm of its oxide, and −0.22 V for 0.7 nm (Zheng et al., IEEE Transactions on Electron Devices, 2022).", "limits": "There is no silicon channel, gate metal or fixed charge, and the layer was put at the interface by hand. The potentials have no explicit long-range electrostatics. PET-MAD's energies favour large dipoles more than r²SCAN's do, so it probably exaggerates differences between layers. The slab's free faces can set its gap. The melt's height is fixed by an assumed volume for each oxide, which the added thickness mostly repeats.", "note": "This is one small glass. Its step scatters from glass to glass by 0.6 to 1.2 V, depending on the layer, so only the mean of many is a prediction. A state's shares are as the DFT code divides it among the atoms, and another division would give other shares.", "zero_of_the_shifts": "The blank only adds HfO₂ to HfO₂, which should shift nothing, yet its vacuum step lies 0.26 ± 0.05 V from that of the stack with no layer, for an unknown cause. So the zero of these shifts is unsure by about that much, and those from the blank were mostly more negative than the measured ones. This layer's mean shift is negative from the blank and positive from the stack with no layer, so the calculation doesn't show which way it moves a threshold.", "threshold_shift_of_all_cells_V": {"mean": -0.074, "standard_error": 0.081, "cells": 128, "mean_from_the_stack_with_no_layer": 0.19}, "r2SCAN": {"vacuum_step_hafnia_less_silica_eV": -1.581, "slab_gap_eV": 4.116, "highest_filled_state_shares": {"O": 0.94, "Si": 0.03, "Hf": 0.0, "Al": 0.02, "Y": 0.0}, "lowest_empty_state_shares": {"O": 0.4, "Si": 0.0, "Hf": 0.6, "Al": 0.0, "Y": 0.0}, "threshold_shift_V": 0.63, "largest_force_left_eV_per_angstrom": 0.088, "dopants": {"Al": {"effective_coordination_number": 4.18, "oxygen_bond_angstrom": 1.8, "share_of_its_oxygens_on_Si": 0.32, "share_of_its_oxygens_on_Hf": 0.68}, "Y": {"effective_coordination_number": 4.9, "oxygen_bond_angstrom": 2.252, "share_of_its_oxygens_on_Si": 0.4, "share_of_its_oxygens_on_Hf": 0.6}}, "Si_O_Si_bridges": 42, "oxygens_on_one_Si": 12, "O_O_bonds": 0}, "structure_from_the_learned_potentials": {"cell_angstrom": [10.5, 10.5, 29.0], "elements": "O O O O Si O O Si O O O Si O O Si O O Si O O O O O O O O O O Si O Si O Si O O Si O Si O O O O Si O Si O O Si O O Si Si Si O O Si O O O O O Si Si O Si Si O Si Si Si O O O O O O O O O O Hf Hf Hf Hf Hf O Hf O O Hf Hf O O O O O O O O Hf O O O Hf Hf O Hf O O Hf Hf O Hf O O Hf O O O O O O Hf O O Hf Hf Hf O O Hf Hf Hf O Hf O O O O O O O O O O O Al Al O Al O O O O O Y Al Al O Y O Al O O", "tags": "01000010101100001000110010110110011101110110101010101000111111100011011021212121222121112212122222112212122111122221211112211211211122221111122111111111111111111111", "positions_angstrom": [[1.927, 1.31, 7.786], [8.994, 8.0, 12.953], [3.949, 4.829, 6.015], [0.362, 1.265, 5.665], [1.901, 1.433, 6.153], [4.692, 8.739, 5.531], [6.871, 6.811, 11.91], [2.369, 4.428, 6.145], [0.317, 1.982, 14.065], [0.579, 6.617, 7.589], [9.636, 5.9, 16.602], [5.422, 4.462, 14.6], [9.398, 4.539, 7.366], [5.057, 4.369, 8.216], [8.849, 8.543, 6.21], [2.846, 0.21, 5.639], [0.734, 8.878, 11.979], [0.757, 1.27, 8.902], [10.086, 7.746, 5.489], [2.122, 8.178, 6.01], [8.339, 2.558, 14.703], [10.176, 3.022, 16.394], [7.41, 8.107, 5.578], [7.438, 3.297, 8.591], [4.735, 2.674, 9.893], [5.612, 6.641, 6.824], [4.64, 7.892, 9.636], [2.699, 9.457, 10.475], [5.364, 5.053, 6.785], [10.245, 4.544, 14.12], [2.993, 5.566, 11.741], [6.166, 9.104, 7.649], [8.04, 3.655, 7.114], [2.71, 4.688, 10.464], [10.018, 5.789, 9.428], [9.661, 7.412, 9.073], [9.86, 1.13, 8.098], [10.488, 8.418, 13.387], [2.968, 2.168, 11.836], [1.272, 2.537, 9.768], [2.357, 2.89, 5.591], [7.224, 9.459, 11.67], [6.146, 5.372, 11.977], [6.804, 4.389, 6.304], [9.849, 3.1, 14.764], [1.598, 4.3, 7.6], [4.693, 9.021, 12.033], [5.981, 8.136, 6.341], [5.626, 1.02, 12.26], [1.528, 5.65, 5.39], [5.768, 10.154, 11.471], [9.491, 1.085, 6.511], [5.941, 3.625, 9.37], [8.904, 10.156, 6.059], [3.611, 9.394, 7.837], [0.962, 7.053, 6.071], [4.549, 5.524, 12.141], [0.542, 8.242, 9.341], [8.688, 7.792, 10.307], [0.575, 0.208, 10.173], [6.471, 4.528, 10.635], [7.931, 8.003, 11.71], [3.758, 8.291, 10.945], [8.875, 8.168, 7.785], [4.966, 9.235, 8.728], [0.256, 5.11, 8.104], [2.76, 7.148, 11.447], [1.067, 5.482, 14.243], [3.306, 9.262, 6.237], [1.11, 9.199, 10.442], [5.424, 10.318, 9.85], [8.444, 2.309, 6.291], [2.562, 6.572, 23.548], [6.028, 2.685, 19.614], [2.558, 1.323, 23.551], [4.544, 3.128, 14.202], [6.06, 9.012, 23.606], [9.691, 5.528, 19.912], [4.307, 1.362, 21.596], [2.311, 2.75, 19.077], [9.56, 5.201, 22.076], [4.31, 2.615, 23.181], [0.811, 7.864, 23.178], [9.516, 4.341, 17.825], [7.809, 7.865, 23.178], [5.927, 5.345, 19.921], [0.74, 1.575, 19.577], [7.697, 5.235, 18.116], [7.809, 1.365, 21.596], [0.81, 2.614, 23.179], [2.402, 9.345, 18.063], [2.56, 9.013, 23.61], [4.37, 2.889, 17.662], [0.811, 4.086, 21.79], [0.806, 1.364, 21.594], [2.56, 3.764, 23.608], [9.558, 6.569, 23.548], [7.807, 6.614, 21.594], [2.036, 5.203, 13.0], [3.898, 1.275, 15.905], [6.058, 6.571, 23.548], [9.56, 3.76, 23.602], [2.542, 0.228, 19.899], [2.562, 10.451, 22.082], [4.243, 1.58, 19.407], [6.06, 1.322, 23.551], [6.06, 5.201, 22.077], [2.488, 10.312, 16.294], [6.238, 7.841, 19.396], [7.868, 6.669, 19.526], [6.023, 4.083, 18.139], [7.809, 9.338, 21.79], [6.06, 10.451, 22.081], [9.56, 9.009, 23.602], [6.06, 3.763, 23.605], [7.771, 1.424, 19.359], [4.308, 6.612, 21.591], [0.272, 9.8, 14.145], [5.999, 0.207, 19.894], [3.943, 8.5, 18.973], [7.582, 2.648, 17.606], [4.31, 4.085, 21.791], [4.309, 7.863, 23.178], [0.622, 7.13, 14.251], [0.977, 5.084, 18.175], [7.81, 2.615, 23.179], [5.903, 9.366, 18.126], [0.669, 7.088, 16.737], [4.31, 9.336, 21.792], [4.301, 5.567, 17.717], [2.571, 4.019, 17.365], [4.363, 6.664, 19.529], [9.561, 10.451, 22.079], [0.814, 9.337, 21.792], [2.56, 5.2, 22.078], [7.809, 4.087, 21.789], [5.485, 8.118, 16.682], [2.286, 2.509, 16.193], [7.838, 10.346, 17.989], [9.47, 0.18, 19.967], [1.762, 5.342, 15.707], [9.56, 1.319, 23.551], [0.809, 6.612, 21.594], [2.614, 5.679, 20.019], [10.306, 8.922, 16.735], [6.522, 4.682, 13.401], [0.91, 6.227, 19.686], [2.974, 2.978, 10.265], [6.238, 3.978, 15.953], [4.278, 6.897, 16.311], [4.317, 0.266, 17.863], [0.568, 0.224, 18.12], [2.705, 7.682, 16.645], [9.604, 2.703, 19.266], [5.881, 1.124, 15.773], [0.542, 0.573, 15.899], [7.079, 2.362, 15.877], [4.294, 1.877, 12.961], [3.271, 0.815, 13.994], [1.47, 0.828, 12.68], [1.159, 7.727, 18.724], [9.514, 9.574, 18.33], [4.594, 5.776, 15.018], [9.005, 8.071, 19.008]]}, "structure_after_r2SCAN": {"cell_angstrom": [10.5, 10.5, 29.0], "elements": "O O O O Si O O Si O O O Si O O Si O O Si O O O O O O O O O O Si O Si O Si O O Si O Si O O O O Si O Si O O Si O O Si Si Si O O Si O O O O O Si Si O Si Si O Si Si Si O O O O O O O O O O Hf Hf Hf Hf Hf O Hf O O Hf Hf O O O O O O O O Hf O O O Hf Hf O Hf O O Hf Hf O Hf O O Hf O O O O O O Hf O O Hf Hf Hf O O Hf Hf Hf O Hf O O O O O O O O O O O Al Al O Al O O O O O Y Al Al O Y O Al O O", "tags": "01000010101100001000110010110110011101110110101010101000111111100011011021212121222121112212122222112212122111122221211112211211211122221111122111111111111111111111", "positions_angstrom": [[1.927, 1.31, 7.786], [8.962, 7.985, 12.964], [3.949, 4.829, 6.015], [0.362, 1.265, 5.665], [1.901, 1.433, 6.153], [4.692, 8.739, 5.531], [6.878, 6.8, 11.848], [2.369, 4.428, 6.145], [0.297, 1.905, 13.992], [0.579, 6.617, 7.589], [9.604, 5.8, 16.511], [5.418, 4.435, 14.537], [9.398, 4.539, 7.366], [5.057, 4.369, 8.216], [8.849, 8.543, 6.21], [2.846, 0.21, 5.639], [0.681, 8.751, 11.889], [0.757, 1.27, 8.902], [10.086, 7.746, 5.489], [2.122, 8.178, 6.01], [8.316, 2.517, 14.619], [10.165, 2.948, 16.307], [7.41, 8.107, 5.578], [7.438, 3.297, 8.591], [4.741, 2.639, 9.853], [5.612, 6.641, 6.824], [4.633, 7.892, 9.628], [2.698, 9.46, 10.51], [5.364, 5.053, 6.785], [10.244, 4.467, 14.027], [3.015, 5.542, 11.695], [6.166, 9.104, 7.649], [8.04, 3.655, 7.114], [2.737, 4.67, 10.413], [10.051, 5.797, 9.436], [9.692, 7.419, 9.053], [9.86, 1.13, 8.098], [10.488, 8.347, 13.326], [2.976, 2.138, 11.794], [1.271, 2.53, 9.769], [2.357, 2.89, 5.591], [7.235, 9.444, 11.628], [6.166, 5.357, 11.945], [6.804, 4.389, 6.304], [9.835, 3.031, 14.68], [1.598, 4.3, 7.6], [4.711, 8.997, 12.03], [5.981, 8.136, 6.341], [5.639, 0.999, 12.254], [1.528, 5.65, 5.39], [5.778, 10.135, 11.462], [9.491, 1.085, 6.511], [5.944, 3.607, 9.356], [8.904, 10.156, 6.059], [3.611, 9.394, 7.837], [0.962, 7.053, 6.071], [4.569, 5.497, 12.098], [0.574, 8.277, 9.248], [8.749, 7.802, 10.31], [0.58, 0.2, 10.174], [6.485, 4.493, 10.622], [7.942, 7.992, 11.685], [3.762, 8.283, 10.947], [8.875, 8.168, 7.785], [4.966, 9.235, 8.728], [0.256, 5.11, 8.104], [2.776, 7.126, 11.432], [1.063, 5.406, 14.166], [3.306, 9.262, 6.237], [1.111, 9.181, 10.404], [5.414, 10.314, 9.851], [8.444, 2.309, 6.291], [2.527, 6.475, 23.461], [6.016, 2.58, 19.535], [2.523, 1.226, 23.464], [4.542, 3.113, 14.124], [6.024, 8.915, 23.52], [9.666, 5.438, 19.832], [4.272, 1.265, 21.51], [2.27, 2.655, 19.002], [9.525, 5.104, 21.99], [4.275, 2.518, 23.094], [0.776, 7.767, 23.092], [9.484, 4.253, 17.739], [7.774, 7.768, 23.091], [5.884, 5.238, 19.84], [0.709, 1.473, 19.493], [7.675, 5.145, 18.045], [7.774, 1.268, 21.509], [0.775, 2.517, 23.092], [2.377, 9.247, 18.0], [2.525, 8.916, 23.523], [4.336, 2.817, 17.615], [0.776, 3.989, 21.704], [0.771, 1.267, 21.508], [2.525, 3.667, 23.521], [9.523, 6.472, 23.462], [7.772, 6.518, 21.507], [2.058, 5.147, 12.943], [3.874, 1.179, 15.848], [6.023, 6.474, 23.462], [9.525, 3.663, 23.515], [2.508, 0.138, 19.82], [2.527, 10.354, 21.995], [4.215, 1.491, 19.331], [6.024, 1.225, 23.464], [6.024, 5.104, 21.991], [2.467, 10.221, 16.24], [6.199, 7.714, 19.276], [7.844, 6.576, 19.443], [6.0, 3.992, 18.066], [7.774, 9.241, 21.704], [6.025, 10.354, 21.994], [9.525, 8.912, 23.515], [6.025, 3.666, 23.518], [7.75, 1.336, 19.269], [4.272, 6.515, 21.505], [0.339, 9.724, 14.06], [5.968, 0.1, 19.815], [3.908, 8.417, 18.941], [7.558, 2.567, 17.519], [4.274, 3.989, 21.704], [4.274, 7.766, 23.092], [0.609, 7.046, 14.175], [0.94, 4.997, 18.099], [7.775, 2.518, 23.092], [5.873, 9.277, 18.053], [0.615, 7.006, 16.661], [4.275, 9.239, 21.705], [4.259, 5.496, 17.628], [2.544, 3.945, 17.29], [4.334, 6.571, 19.445], [9.526, 10.354, 21.992], [0.778, 9.24, 21.705], [2.525, 5.104, 21.992], [7.774, 3.99, 21.703], [5.406, 8.075, 16.604], [2.277, 2.423, 16.129], [7.812, 10.265, 17.905], [9.442, 0.07, 19.882], [1.74, 5.255, 15.634], [9.525, 1.222, 23.464], [0.774, 6.515, 21.507], [2.578, 5.581, 19.933], [10.252, 8.837, 16.634], [6.544, 4.676, 13.371], [0.882, 6.137, 19.608], [2.989, 2.96, 10.233], [6.214, 3.925, 15.891], [4.226, 6.834, 16.239], [4.303, 0.18, 17.796], [0.539, 0.115, 18.038], [2.653, 7.59, 16.592], [9.573, 2.598, 19.184], [5.854, 1.075, 15.702], [0.523, 0.481, 15.819], [7.052, 2.31, 15.786], [4.29, 1.846, 12.921], [3.264, 0.771, 13.932], [1.467, 0.798, 12.592], [1.102, 7.652, 18.659], [9.486, 9.48, 18.235], [4.578, 5.74, 14.941], [8.954, 7.977, 18.895]]}, "run_times": ["melt and quench of 2 cells with the learned potential PET-MAD, 64 runs (164 atoms): 2,008 to 5,995 s each on 4 vCPUs (AMD EPYC, Intel Xeon).", "r²SCAN relaxation, 128 runs (164 atoms): 88 to 833 s each on 16 vCPUs (AMD EPYC, Intel Xeon).", "HSE06 single point, 4 runs (164 atoms): 411 to 614 s each on 16 vCPUs (AMD EPYC)."]}